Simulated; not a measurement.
{"formula": "Ba2Pd5Si4", "space_group": "Fmmm", "property": "electric field gradients and quadrupole couplings", "method": {"name": "r²SCAN", "program": "our DFT code", "known_error": "In our tests on 74 crystals, 83 quadrupole couplings of various elements lay typically 10% from the measured ones, and within 25% four times in five, though small ones can be far off."}, "notes": ["The gradients are for atoms at rest. Vzz is the tensor's principal value of largest size. A coupling is the size of eQVzz/h, for the isotope's tabulated quadrupole moment Q (Stone, IAEA, INDC(NDS)-0833, 2021). A site's number counts its element's sites in the structure's order."], "caution": "Some of these results are doubtful; see the notes after them.", "values": {"sites": {"Ba": {"Vzz_1e21_V_per_m2": 13.7, "asymmetry": 0.61, "Vzz_axis": "along c (towards a neighbouring Ba)", "isotope": "137Ba", "quadrupole_coupling_size_MHz": 78.1, "highest_NQR_line_MHz": 41.4}, "Pd1": {"Vzz_1e21_V_per_m2": -3.98, "asymmetry": 0.4, "isotope": "105Pd", "quadrupole_coupling_size_MHz": 63.5, "highest_NQR_line_MHz": 18.5}, "Pd2": {"Vzz_1e21_V_per_m2": 3.58, "asymmetry": 0.28, "isotope": "105Pd", "quadrupole_coupling_size_MHz": 57.2, "highest_NQR_line_MHz": 16.9}, "Pd3": {"Vzz_1e21_V_per_m2": 3.57, "asymmetry": 0.39, "isotope": "105Pd", "quadrupole_coupling_size_MHz": 56.9, "highest_NQR_line_MHz": 16.6}, "Si": {"Vzz_1e21_V_per_m2": 1.55, "asymmetry": 0.28}}}, "structure": {"cell": {"a": 6.13, "b": 11.226, "c": 12.993}, "sites": [["Ba", "8i", 0, 0, 0.3583], ["Pd", "4a", 0, 0, 0], ["Pd", "8e", 0.25, 0.25, 0], ["Pd", "8f", 0.25, 0.25, 0.25], ["Si", "16m", 0, 0.1618, 0.1258]], "relaxed_in": "r²SCAN", "starting_structure": "a calculated one from the Alexandria database"}, "ground_state": {"method": "r²SCAN", "program": "our DFT code", "energy_above_hull_meV_per_atom": 69, "magnetic_order": "none"}, "notes_on_the_results": {"notes": ["The gradient at Pd1, Pd2 and Pd3 is what is left of large parts that cancel. In our repeats of gradients over 0.3 × 10²¹ V/m² that passed our other checks, our DFT code's and VASP's sizes differed by over a quarter at 3 of 36 sites of Pd and 12 of 55 of Pt.", "At Pd1, Pd2, Pd3 and Si, a coarser mesh of k-points may change the gradient by up to a quarter, or by 0.04 × 10²¹ V/m² where it is small.", "The remaining notes are on the crystal's structure and ground state.", "Another structure of this formula, one built by analogy with a form of Ba₂Pd₅Ge₄, in space group Cmce, lies 69 meV per atom below the crystal."]}, "run_times": {"this_property": ["Our DFT code, r²SCAN single point with electric field gradients, 2 runs (11 atoms): 9 s (8×8×8 k-mesh) and 24 s (864 k-points) on 16 vCPUs (Intel Xeon)."]}}